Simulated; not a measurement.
{"material": "amorphous Zn₄₆Sn₃₅Mg₁₉ oxide", "family": "amorphous oxide semiconductors", "design": {"base": "Zn", "second": "Sn", "second_percent": 35, "third": "Mg", "third_percent": 19, "fourth": null, "fourth_percent": 0}, "nominal_atomic_percent": {"Mg": 8.09, "O": 57.45, "Sn": 14.89, "Zn": 19.57}, "method": "One cell of this glass, which learned potentials quenched from the melt and DFT then relaxed. One cell's values scatter about the glass's. Springs kept the hot anions from pairing. So fast a quench leaves more disorder than a real glass has, and the composition may really crystallise or unmix. VASP then calculated the cells in r²SCAN+rVV10 at one k-point, without spin. A cell counts as relaxed if no force is over 0.15 eV/Å. A learned potential proposes how the ions follow a strain or a field, and directions in which it slides are pinned. That can leave one cell's modulus a fifth too high. The moduli are Voigt's averages, an upper bound. Neighbours are counted within 1.32 times the cation's usual distance to its three nearest anions, and their means are over the cations. The mean bond length averages each kind of bond's median. The formation energy is from the elements' crystals and molecules, whose runs had their own cutoff and k-meshes, with no correction. The electrons' responses are plain r²SCAN's. ε∞ is from our DFT code, by perturbation theory on a 3×3×3 mesh, with the cells as VASP had relaxed them. The ions' part of κ is VASP's, with Born charges from a finite field at one k-point. The spectrum is VASP's, of independent electrons on a 3×3×3 mesh, with the empty bands raised by HSE06's shift. Tauc's line is fitted where α is 30,000 to 200,000 per cm, and no gap is given where it ends well below the cells' lowest transitions. The index is at 633 nm, from our DFT code's ε∞, with that spectrum's dispersion.", "check_against_measurements": {"summary": "Against measurements on dense films and bulk glasses of oxides and oxynitrides, this method's mean error, and its root-mean-square error in a change, were: density 1% low and 5% (45 cases); Young's modulus 18% low and 21% (29 cases); index 1% high and 3% (34 cases); dielectric constant κ 3% low and 37% (76 cases); Tauc gap 13% low and 23% (31 cases, and 1 with no value). Over amorphous materials of all sorts, they were 1% high and 2% for 50 bond lengths, and 1% high and 13% for 53 coordination numbers. No formation energy or thermal conductivity was compared. Those cases had ε∞ from VASP's finite field at one k-point, so the index and κ with our DFT code's ε∞ haven't been compared with measurements.", "properties": {"density": {"bar": "met", "least_change_taken_as_resolved": "12%"}, "Young's modulus": {"bar": "missed, with an error in a change of 21% (23% among films), against a bar of 11% and 64% for predicting no change", "least_change_taken_as_resolved": "26%"}, "refractive index": {"bar": "missed, with an error in a change of 4.1% among films, against a bar of 3.5% and 19% for predicting no change", "least_change_taken_as_resolved": "7%"}, "dielectric constant κ": {"bar": "missed, with an error in a change of 37% (45% among films), against a bar of 15% and 90% for predicting no change", "least_change_taken_as_resolved": "57%"}, "mean bond length": {"bar": "missed, with an error in a change of 2.7% among films, against a bar of 2% and 22% for predicting no change", "least_change_taken_as_resolved": "4%"}, "mean coordination number": {"bar": "missed, with an error in a change of 13% (15% among films), against a bar of 10% and 69% for predicting no change", "least_change_taken_as_resolved": "17%"}}}, "atoms_in_the_cell": {"Mg": 8, "O": 58, "Sn": 15, "Zn": 20}, "density_g_per_cm3": 5.616, "youngs_modulus_gpa": 108.801, "mean_coordination": 4.767, "mean_bond_length_angstrom": 2.022, "formation_energy_ev_per_atom": -1.866, "static_dielectric_constant": 12.684, "refractive_index": 2.032, "bulk_modulus_gpa": 98.994, "shear_modulus_gpa": 41.312, "electronic_dielectric_constant": 3.95, "hse06_gap_between_levels_at_gamma_ev": 2.816, "failures": [], "structure_from_the_learned_potential": {"cubic_cell_side_angstrom": 10.777, "positions_angstrom": {"Mg": [[9.68, 4.776, 3.828], [10.541, 4.859, 7.502], [5.842, 1.459, 3.527], [7.631, 10.308, 8.872], [2.447, 3.657, 7.848], [7.092, 2.441, 7.152], [1.643, 9.896, 5.516], [8.605, 1.715, 3.143]], "O": [[3.092, 8.065, 2.504], [1.486, 7.912, 5.947], [2.442, 3.096, 5.988], [5.938, 9.746, 5.482], [6.066, 2.001, 5.506], [8.889, 8.263, 9.734], [8.002, 5.569, 0.891], [7.346, 0.075, 0.276], [3.51, 5.898, 0.14], [4.158, 2.564, 3.61], [5.062, 5.621, 2.345], [0.598, 6.159, 0.62], [7.418, 0.075, 3.386], [5.892, 8.139, 2.969], [9.74, 4.594, 9.394], [6.119, 5.227, 9.302], [9.064, 1.142, 5.003], [7.12, 2.991, 3.104], [9.948, 3.626, 2.282], [4.105, 6.754, 7.736], [8.568, 8.316, 4.77], [9.698, 0.373, 9.274], [2.512, 5.238, 3.526], [5.731, 9.456, 8.571], [5.517, 3.263, 0.702], [0.665, 0.314, 6.644], [9.81, 6.658, 6.701], [7.292, 4.404, 6.702], [8.428, 9.719, 7.161], [5.004, 10.642, 2.481], [8.177, 2.795, 10.467], [2.264, 3.202, 1.487], [9.84, 0.727, 2.019], [10.494, 3.993, 5.483], [2.091, 0.641, 1.609], [6.602, 7.053, 6.952], [8.983, 2.329, 7.423], [0.459, 2.206, 10.718], [3.266, 9.221, 7.577], [1.563, 5.566, 8.195], [0.285, 9.387, 4.138], [4.185, 7.766, 5.205], [7.954, 5.61, 4.148], [0.588, 2.941, 7.906], [0.668, 8.427, 8.67], [4.56, 3.573, 7.571], [4.484, 0.929, 10.479], [3.377, 8.745, 10.719], [0.269, 9.227, 0.904], [8.407, 8.542, 1.908], [10.666, 6.427, 3.53], [2.908, 3.545, 9.716], [6.633, 1.275, 8.595], [6.059, 8.232, 0.387], [1.014, 2.062, 3.947], [3.182, 10.562, 4.623], [5.072, 4.868, 5.284], [2.243, 0.356, 9.367]], "Sn": [[7.953, 10.194, 5.296], [10.541, 2.008, 6.148], [3.985, 10.053, 9.355], [0.514, 2.157, 1.994], [6.702, 9.688, 1.784], [4.472, 9.261, 3.912], [4.459, 7.302, 1.139], [6.395, 1.786, 10.452], [9.832, 2.459, 9.243], [4.339, 2.973, 5.614], [5.167, 8.452, 6.905], [2.18, 7.427, 7.735], [5.572, 5.329, 7.371], [2.59, 1.84, 10.716], [10.514, 7.688, 5.017]], "Zn": [[4.608, 4.455, 10.201], [6.872, 4.038, 4.723], [1.511, 3.951, 4.534], [1.824, 5.192, 10.225], [7.8, 7.365, 0.204], [4.146, 6.156, 4.159], [8.032, 6.213, 6.019], [9.405, 8.201, 7.896], [3.741, 4.098, 2.327], [0.626, 10.475, 8.464], [2.146, 9.486, 1.277], [10.031, 9.514, 2.586], [1.489, 6.473, 2.405], [9.865, 4.886, 0.749], [10.713, 7.793, 10.447], [9.755, 10.636, 0.283], [7.83, 4.677, 9.791], [6.7, 4.442, 1.849], [7.67, 7.285, 3.28], [2.777, 1.186, 3.408]]}}, "structure_relaxed_by_dft": {"cubic_cell_side_angstrom": 10.758, "positions_angstrom": {"Mg": [[9.664, 4.772, 3.821], [10.527, 4.853, 7.48], [5.823, 1.46, 3.507], [7.633, 10.285, 8.854], [2.44, 3.655, 7.837], [7.101, 2.416, 7.123], [1.651, 9.878, 5.518], [8.584, 1.715, 3.136]], "O": [[3.07, 8.047, 2.496], [1.487, 7.896, 5.948], [2.425, 3.082, 5.979], [5.928, 9.735, 5.476], [6.055, 1.983, 5.495], [8.861, 8.275, 9.708], [7.99, 5.564, 0.885], [7.342, 0.077, 0.279], [3.497, 5.892, 0.12], [4.151, 2.561, 3.61], [5.056, 5.621, 2.334], [0.593, 6.148, 0.623], [7.391, 0.084, 3.371], [5.881, 8.132, 2.976], [9.728, 4.593, 9.373], [6.108, 5.225, 9.287], [9.045, 1.143, 4.99], [7.099, 2.982, 3.088], [9.92, 3.612, 2.288], [4.105, 6.742, 7.73], [8.564, 8.313, 4.741], [9.67, 0.369, 9.256], [2.515, 5.235, 3.516], [5.732, 9.44, 8.564], [5.497, 3.258, 0.711], [0.657, 0.301, 6.637], [9.799, 6.643, 6.686], [7.282, 4.385, 6.694], [8.412, 9.69, 7.14], [4.976, 10.625, 2.47], [8.157, 2.795, 10.437], [2.256, 3.19, 1.502], [9.814, 0.718, 2.019], [10.481, 4.002, 5.47], [2.08, 0.633, 1.615], [6.59, 7.034, 6.921], [8.982, 2.314, 7.4], [0.457, 2.205, 10.703], [3.272, 9.218, 7.56], [1.564, 5.55, 8.172], [0.314, 9.371, 4.128], [4.177, 7.752, 5.204], [7.935, 5.593, 4.135], [0.595, 2.936, 7.887], [0.671, 8.407, 8.663], [4.532, 3.568, 7.572], [4.483, 0.931, 10.47], [3.364, 8.732, 10.692], [0.252, 9.207, 0.901], [8.388, 8.529, 1.898], [10.652, 6.415, 3.522], [2.891, 3.537, 9.705], [6.616, 1.271, 8.575], [6.039, 8.222, 0.386], [0.999, 2.053, 3.96], [3.193, 10.56, 4.642], [5.056, 4.841, 5.283], [2.246, 0.37, 9.34]], "Sn": [[7.94, 10.183, 5.281], [10.547, 2.005, 6.116], [3.983, 10.044, 9.339], [0.507, 2.141, 1.997], [6.683, 9.671, 1.783], [4.461, 9.248, 3.915], [4.44, 7.288, 1.127], [6.385, 1.785, 10.435], [9.822, 2.45, 9.222], [4.324, 2.947, 5.618], [5.167, 8.439, 6.898], [2.186, 7.414, 7.734], [5.56, 5.316, 7.358], [2.582, 1.836, 10.705], [10.504, 7.679, 5.006]], "Zn": [[4.592, 4.44, 10.175], [6.862, 4.02, 4.714], [1.513, 3.964, 4.519], [1.807, 5.18, 10.205], [7.787, 7.359, 0.2], [4.154, 6.141, 4.153], [8.028, 6.191, 6.01], [9.396, 8.177, 7.879], [3.747, 4.084, 2.32], [0.619, 10.455, 8.465], [2.122, 9.464, 1.271], [10.009, 9.489, 2.59], [1.498, 6.489, 2.4], [9.849, 4.868, 0.753], [10.683, 7.771, 10.429], [9.696, 10.601, 0.287], [7.822, 4.678, 9.763], [6.69, 4.443, 1.844], [7.653, 7.263, 3.265], [2.773, 1.183, 3.403]]}}, "run_times": ["r²SCAN response to a field in our DFT code, 4 runs (99 to 101 atoms): 24 to 31 s each on one H100."]}